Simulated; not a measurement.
{"series": "Co on Sb's site in different crystals", "what_changes": "the host, in order of its band gap", "about": "These values are gathered from the members' own records, and the series may have further members that aren't given here. A pair of members is compared in the methods that have both. The methods disagree on it if two put it in opposite orders, each by more than any stated margin, and it's otherwise too close to tell if one is within that margin. Signs are counted likewise. A percentage is null where the mean size is within the margin. Agreement between methods doesn't show that they're right.", "quantities": [{"quantity": "formation energy from the elements at 0 K, with the Fermi level in mid-gap, in eV", "methods_and_checks": ["The guest comes from its element at 0 K, and any atom that it replaces returns to its own, so no compound limits their chemical potentials. The Fermi level is in the middle of HSE06's gap, and each method has its own lowest charge there. The elements have r²SCAN's structures and magnetic orders in each method, but for weak moments and moves worth under 0.05 eV, and any change that r²SCAN found in a larger supercell is added in each. Unless it's noted otherwise, the r²SCAN and rev-vdW-DF2 values are VASP's, shifted by our DFT code's difference from it on single points in r²SCAN. The HSE06 value comes from the same code and supercells as its levels, with no dispersion forces. The rev-vdW-DF2 value comes from single points in VASP on r²SCAN's structures and spins, at each charge within 0.5 eV of the lowest in r²SCAN. HSE06's and rev-vdW-DF2's formation energies haven't been checked against measurements."], "members": [{"member": "Sb2Te3 (R-3m)", "note": "The charge in mid-gap is −2 in r²SCAN+rVV10, 0 in rev-vdW-DF2.", "r²SCAN+rVV10": 0.53, "rev-vdW-DF2": 0.86}, {"member": "BiSbTe3 (P2/m)", "note": "The charge in mid-gap is −1 in r²SCAN+rVV10, 0 in rev-vdW-DF2.", "r²SCAN+rVV10": 0.84, "rev-vdW-DF2": 1.07}, {"member": "Sb2Se3 (Pnma)", "note": "The charge in mid-gap is −1 in r²SCAN+rVV10, −1 in HSE06, 0 in rev-vdW-DF2. HSE06's value rests on elemental Co, and a hybrid is poorly suited to a magnetic metal.", "r²SCAN+rVV10": 0.87, "HSE06": -0.31, "rev-vdW-DF2": 1.09}], "agreement": {"margin": 0.1, "all methods": {"on_each_member's_sign": {"agree": 2, "disagree": 1}, "on_each_pair's_order": {"agree": 2, "disagree": 0, "too_close_to_tell": 1}}, "rev-vdW-DF2 against r²SCAN+rVV10": {"on_each_member's_sign": {"agree": 3, "disagree": 0}, "on_each_pair's_order": {"agree": 2, "disagree": 0, "too_close_to_tell": 1}, "mean_difference": 0.26, "mean_absolute_difference_as_percent_of_the_mean_size": 34.8, "mean_absolute_difference_in_changes_between_members_as_percent_of_their_mean_size": 32.4}}}, {"quantity": "the acceptor level, at which it turns negative, in eV above the valence-band top", "methods_and_checks": ["Each member is one guest atom in a supercell at one k-point, corrected for the cell's size, and usually by a larger cell in r²SCAN, which in narrow gaps has four. With VASP its structures were searched for in PBEsol and relaxed in r²SCAN, with rVV10 where that is named. The hybrids HSE06 and DD-RSH-CAM, in our DFT code, start mainly from those and from each other's, and r²SCAN's levels are set against HSE06's band edges, so the three aren't independent. Spin–orbit coupling is left out. Where an element has several sites, members may be on different ones. A value that isn't settled is left out, and the members' own records have further doubts. On 104 measured levels r²SCAN was 14% of the gap off on average, which passed our mark. It missed on 3d metals on a site and in Ge. On 105 measured levels HSE06 was 13% of the gap off on average, which passed our mark. It missed on 3d metals on a site, on interstitials and in Ge. On 98 measured levels DD-RSH-CAM was 16% of the gap off on average, which passed our mark. It missed on 3d metals on a site, on interstitials, in Ge, on single acceptors, on interstitial hydrogen and on 3d metals. The tests of the method as it's run here weren't blind: the calculation, and our rules for which values count, were refined after results on those cases had been seen, though nothing was fitted to them. In earlier blind tests against measurement, all three passed our mark on hydrogen and missed it on single donors, and r²SCAN passed it on 3d metals and missed it on single acceptors. A level in the gap is never negative, so the tally of signs says nothing here."], "members": [{"member": "BiSbTe3 (P2/m)", "note": "It isn't settled in HSE06 and DD-RSH-CAM.", "r²SCAN+rVV10": 0.03}, {"member": "Sb2Se3 (Pnma)", "note": "It isn't settled in DD-RSH-CAM.", "r²SCAN+rVV10": 0.6, "HSE06": 0.11}]}]}